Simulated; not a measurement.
{"formula": "RbEuTe2O8", "space_group": "C2/c", "property": "orbital make-up of the electronic states", "method": {"name": "r²SCAN, with Löwdin's projections of the states", "program": "our DFT code", "known_error": "In our tests on 61 crystals, our DFT code and VASP agreed within 0.05 eV on a centre and 1 point on a share nine times in ten, but another choice of orbitals often changes a share by 10 to 60% of itself, and typically moves a centre by 0.1 eV, or by 0.3 for an early metal's d and 0.7 for a metal's p."}, "notes": ["Our DFT code projects the states on free atoms' orbitals, made orthogonal by Löwdin's method, and our own script averages over energy, so counts and shares are approximate.", "A shell's centre is the mean energy of the middle 80% of its filled states, over all its element's atoms, and its marks are the means around their 10% and 90% points. Its count includes its share of the bonds, so a formally empty shell has one too.", "What a shell has below the lowest energy that is counted, as in the 2s bands of N, O and F, is left out, so its count can be short.", "Energies are from the valence-band top, and states are counted down to −12 eV, or −17 for Rb 4p and Te 5s. A shell may have gaps between its marks, so its centre is a mean and needn't be a level. Weight in a distant band can pull a mark far out, and the centre too.", "The shares of the highest filled and the lowest empty state are means over any states that are degenerate with them. Those within 0.3 eV can differ, since a flatter band nearby can outweigh that state.", "The rest of the states lies in shells that aren't named, such as most elements' outer s, or in no orbital, as between the atoms. Most metals' empty p shells aren't projected on, so their neighbours' counts and shares take in part of that weight.", "The d shell of Eu is wide enough to take in part of the neighbours' states, so its weight in the filled states can be too high.", "These states are calculated without spin–orbit coupling, which would split Eu 4f, Rb 4p and Te 5p.", "The remaining notes are on the crystal's structure and ground state.", "r²SCAN puts Eu's filled 4f levels too high, which narrows the gap of a compound of divalent Eu or closes it, and its volume can be 5% too small. It also binds trivalent Eu too weakly, by about 0.6 eV for each Eu atom beyond its usual error, in our test against measurement.", "Beside the open 4f shell of trivalent Ce, Eu or Yb, the gap in r²SCAN usually opens at the 4f levels, and was 4 to 8 times too narrow in our tests on five oxides.", "r²SCAN can choose the wrong magnetic order, or give one to a crystal that really has none."], "caution": "The crystal's structure or ground state is in some doubt; see the notes after the results.", "values": {"filled_shells": {"Rb 4p": {"electrons_per_atom": 6.0, "centre_eV": -8.25, "lower_mark_eV": -8.4, "upper_mark_eV": -7.6}, "Eu 5d": {"electrons_per_atom": 1.2, "centre_eV": -3.05, "lower_mark_eV": -6.6, "upper_mark_eV": -1.1}, "Eu 4f": {"electrons_per_atom": 6.2, "centre_eV": -0.91, "lower_mark_eV": -1.8, "upper_mark_eV": -0.2}, "Te 5s": {"electrons_per_atom": 0.7, "centre_eV": -9.72, "lower_mark_eV": -11.2, "upper_mark_eV": -6.9}, "Te 5p": {"electrons_per_atom": 1.3, "centre_eV": -5.49, "lower_mark_eV": -7.8, "upper_mark_eV": -3.4}, "O 2p": {"electrons_per_atom": 5.0, "centre_eV": -2.42, "lower_mark_eV": -6.2, "upper_mark_eV": -0.7}}, "shares_within_0.3_eV_of_the_valence_band_top_percent": {"Eu 4f": 59, "O 2p": 38, "Eu 5d": 1, "the rest": 2}, "shares_within_0.3_eV_of_the_conduction_band_bottom_percent": {"Eu 4f": 85, "O 2p": 13, "the rest": 1}, "shares_of_the_highest_filled_state_percent": {"Eu 4f": 51, "O 2p": 46, "Eu 5d": 1, "the rest": 2}, "shares_of_the_lowest_empty_state_percent": {"Eu 4f": 88, "O 2p": 11, "the rest": 1}, "other_spins_edge_below_the_valence_band_top_eV": 0.3, "other_spins_edge_above_the_conduction_band_bottom_eV": 2.09, "top_and_bottom_have_opposite_spins": false}, "structure": {"cell": {"a": 10.674, "b": 10.886, "c": 7.286, "beta": 129.05}, "sites": [["Rb", "4e", 0, 0.2004, 0.25], ["Eu", "4e", 0, 0.7861, 0.25], ["Te", "8f", 0.1897, 0.4888, 0.6959], ["O", "8f", 0.0229, 0.3927, 0.9713], ["O", "8f", 0.1294, 0.0813, 0.6869], ["O", "8f", 0.1822, 0.4313, 0.4321], ["O", "8f", 0.2258, 0.1596, 0.1436]], "relaxed_in": "r²SCAN", "starting_structure": "a guess, made by putting other elements into another crystal's structure, and relaxing or resizing it with learned potentials"}, "ground_state": {"method": "r²SCAN", "program": "our DFT code", "energy_above_hull_meV_per_atom": 0, "magnetic_order": "ferromagnetic", "kind_of_order_is_decided_in_this_method": false}, "notes_on_the_results": {"notes": ["The highest energy at which Rb 4p holds most of the states is −7.98 eV, with no empty range between that and the next filled states.", "The remaining notes are on the crystal's structure and ground state.", "Its Eu has a moment of about 6 μB, which marks it as trivalent, or nearly so. The real trivalent ion has no moment in its ground state, since its orbital moment, which is left out here, cancels its spin. r²SCAN also puts its one empty majority-spin 4f level at or just above the Fermi level, which closes any real gap or makes it far too narrow.", "The magnetic order is undecided, since the lowest states are too close to rank with confidence.", "The gap depends on the order: in r²SCAN and on the same k-points, another state, with opposed spins and no net moment, has a gap that is 0.06 eV wider."]}, "run_times": {"this_property": ["Our DFT code, r²SCAN single point with density of states (24 atoms, 5×5×5 k-mesh, 810-point k-mesh for the density of states, spin-polarised): 5.4 min on 16 vCPUs (Intel Xeon)."]}}